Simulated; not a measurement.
{"formula": "Sr2Si5N8", "space_group": "Pmn2_1", "property": "formation and cohesive energy", "units": {"formation energy": "eV per atom", "cohesive energy": "eV per atom"}, "notes": ["These energies are for 0 K, without zero-point motion, and without spin–orbit coupling unless their method names it.", "The starting structure is a calculated one from the Materials Project, with 30 atoms in the primitive cell.", "A method without structure_from relaxed the crystal itself. Its time sums all of its runs on this crystal, with any search of magnetic orders. A method with structure_from starts from that ground state, whose runs its time leaves out, and so does one with relaxed_again_from, which then relaxes the crystal by its own method. Runs on elements and free atoms, which many crystals share, are mostly left out too. Machines differ, so like runs' times can differ severalfold. K-points are counted before symmetry."], "calculated": {"the local density approximation": [{"method": "LDA", "program": "our DFT code", "notes": ["Its PAW files were made for PBE, and in tests two programs' LDA formation energies typically differed by 0.01 eV per atom, and by 0.02 in oxides."], "values": {"formation energy": -1.531}, "vCPU_hours": 0.23, "longest_run": "Our DFT code, LDA single point (30 atoms, 36 k-points, spin-polarised): 47 s on 4 vCPUs (AMD EPYC)"}], "GGAs": [{"method": "AM05", "program": "VASP 6.6.1", "notes": ["H₂ and N₂ may have been run in smaller boxes in this functional, which moves their energies by about 4 and 3 meV per atom."], "values": {"formation energy": -1.229}}, {"method": "BLYP", "program": "our DFT code", "values": {"formation energy": -1.105}, "vCPU_hours": 0.37, "longest_run": "Our DFT code, BLYP single point (30 atoms, 36 k-points, spin-polarised): 48 s on 4 vCPUs (AMD EPYC)"}, {"method": "PBE", "program": "VASP 6.6.1", "values": {"formation energy": -1.162}}, {"method": "PBE", "program": "our DFT code", "values": {"formation energy": -1.159}, "vCPU_hours": 0.39, "longest_run": "Our DFT code, PBE single point (30 atoms, 96 k-points): 52 s on 4 vCPUs (AMD EPYC)"}, {"method": "PBEsol", "program": "our DFT code", "values": {"formation energy": -1.313}, "vCPU_hours": 0.21, "longest_run": "Our DFT code, PBEsol single point (30 atoms, 36 k-points, spin-polarised): 51 s on 4 vCPUs (AMD EPYC)"}, {"method": "PBEsol", "program": "VASP 6.6.1", "values": {"formation energy": -1.319}}, {"method": "revPBE", "program": "our DFT code", "values": {"formation energy": -1.012}, "vCPU_hours": 0.38, "longest_run": "Our DFT code, revPBE single point (30 atoms, 36 k-points, spin-polarised): 52 s on 4 vCPUs (AMD EPYC)", "notes_on_the_results": {"notes": ["Its formation energy is from fcc Sr (space group Fm-3m, ferromagnetic in revPBE, unlike the real metal), Si (space group Fd-3m) and N₂ molecules."]}}, {"method": "RPBE", "program": "our DFT code", "values": {"formation energy": -0.99}, "vCPU_hours": 0.31, "longest_run": "Our DFT code, RPBE single point (30 atoms, 36 k-points, spin-polarised): 51 s on 4 vCPUs (AMD EPYC)", "notes_on_the_results": {"notes": ["Its formation energy is from fcc Sr (space group Fm-3m, ferromagnetic in RPBE, unlike the real metal), Si (space group Fd-3m) and N₂ molecules."]}}], "GGAs with dispersion forces": [{"method": "BEEF-vdW", "program": "VASP 6.6.1", "values": {"formation energy": -1.154}}, {"method": "optB86b-vdW", "program": "VASP 6.6.1", "values": {"formation energy": -1.335}}, {"method": "optB88-vdW", "program": "VASP 6.6.1", "values": {"formation energy": -1.34}}, {"method": "PBE+D3", "program": "our DFT code", "values": {"formation energy": -1.292}, "vCPU_hours": 0.24, "longest_run": "Our DFT code, PBE+D3 single point (30 atoms, 120 k-points): 52 s on 4 vCPUs (AMD EPYC)"}, {"method": "rev-vdW-DF2", "program": "VASP 6.6.1", "values": {"formation energy": -1.314}}, {"method": "revPBE+D3", "program": "our DFT code", "values": {"formation energy": -1.272}, "vCPU_hours": 0.24, "longest_run": "Our DFT code, revPBE+D3 single point (30 atoms, 36 k-points, spin-polarised): 51 s on 4 vCPUs (AMD EPYC)"}, {"method": "rVV10", "program": "VASP 6.6.1", "values": {"formation energy": -1.227}}, {"method": "vdW-DF-cx", "program": "VASP 6.6.1", "values": {"formation energy": -1.334}}, {"method": "vdW-DF2", "program": "VASP 6.6.1", "values": {"formation energy": -1.151}}, {"method": "vdW-DF3-opt2", "program": "VASP 6.6.1", "values": {"formation energy": -1.347}}], "meta-GGAs": [{"method": "LAK", "program": "VASP 6.6.1", "values": {"formation energy": -1.31}}, {"method": "MS2", "program": "VASP 6.6.1", "values": {"formation energy": -1.232}}, {"method": "OFR2", "program": "VASP 6.6.1", "notes": ["In our tests this functional took one or more elements, which it isn't run on, to energies that seem too low by over 0.1 eV per atom. A compound could do the same."], "values": {"formation energy": -1.257}}, {"method": "revTPSS", "program": "VASP 6.6.1", "notes": ["In our tests this functional took one or more elements, which it isn't run on, to energies that seem too low by over 0.1 eV per atom. A compound could do the same."], "values": {"formation energy": -1.262}}, {"method": "r²SCAN", "program": "our DFT code", "values": {"formation energy": -1.392, "cohesive energy": 5.74}, "vCPU_hours": 0.27, "longest_run": "Our DFT code, r²SCAN single point (30 atoms, 120 k-points): 45 s on 4 vCPUs (Intel Xeon Platinum 8375C)", "notes_on_the_results": {"notes": ["Its formation energy is from fcc Sr (space group Fm-3m, ferromagnetic in r²SCAN, unlike the real metal; the moments lower it by about 8 meV per atom), Si (space group Fd-3m) and N₂ molecules."]}}, {"method": "r²SCAN", "program": "VASP 6.6.1", "values": {"formation energy": -1.389, "cohesive energy": 5.73}, "notes_on_the_results": {"notes": ["Its formation energy is from fcc Sr (space group Fm-3m, ferromagnetic in r²SCAN, unlike the real metal; the moments lower it by about 8 meV per atom), Si (space group Fd-3m) and N₂ molecules."]}}, {"method": "r²SCAN", "program": "ABINIT 10.8.3", "notes": ["With this program's PAW files, the formation energies of some oxides, nitrides and fluorides lay 0.04 to 0.07 eV per atom from another program's in tests."], "values": {"formation energy": -1.401}, "notes_on_the_results": {"notes": ["Its formation energy is from fcc Sr (space group Fm-3m, ferromagnetic in r²SCAN, unlike the real metal; the moments lower it by about 8 meV per atom), Si (space group Fd-3m) and N₂ molecules."]}}, {"method": "r²SCAN+D3", "program": "our DFT code", "values": {"formation energy": -1.458}, "vCPU_hours": 0.3, "longest_run": "Our DFT code, r²SCAN+D3 single point (30 atoms, 36 k-points, spin-polarised): 55 s on 4 vCPUs (AMD EPYC)", "notes_on_the_results": {"notes": ["Its formation energy is from fcc Sr (space group Fm-3m, ferromagnetic in r²SCAN+D3, unlike the real metal; the moments lower it by about 8 meV per atom), Si (space group Fd-3m) and N₂ molecules."]}}, {"method": "r²SCAN+D4", "program": "our DFT code", "values": {"formation energy": -1.446}, "vCPU_hours": 0.32, "longest_run": "Our DFT code, r²SCAN+D4 single point (30 atoms, 36 k-points, spin-polarised): 60 s on 4 vCPUs (AMD EPYC)", "notes_on_the_results": {"notes": ["Its formation energy is from fcc Sr (space group Fm-3m, ferromagnetic in r²SCAN+D4, unlike the real metal; the moments lower it by about 8 meV per atom), Si (space group Fd-3m) and N₂ molecules."]}}, {"method": "r²SCAN+rVV10", "program": "our DFT code", "values": {"formation energy": -1.456, "cohesive energy": 5.88}, "vCPU_hours": 0.37, "H100_GPU_hours": 0.001, "longest_run": "Our DFT code, r²SCAN+rVV10 relaxation (30 atoms, 36 k-points, 5 steps): 1.9 min on 4 vCPUs (AMD EPYC 7R43)", "notes_on_the_results": {"notes": ["Its formation energy is from fcc Sr (space group Fm-3m, ferromagnetic in r²SCAN+rVV10, unlike the real metal; the moments lower it by about 8 meV per atom), Si (space group Fd-3m) and N₂ molecules."]}}, {"method": "SCAN", "program": "VASP 6.6.1", "values": {"formation energy": -1.397}, "notes_on_the_results": {"notes": ["Its formation energy is from fcc Sr (space group Fm-3m, ferromagnetic in SCAN, unlike the real metal), Si (space group Fd-3m) and N₂ molecules."]}}], "hybrid functionals": [{"method": "B3LYP", "program": "our DFT code", "values": {"formation energy": -1.236}, "vCPU_hours": 0.65, "longest_run": "Our DFT code, r²SCAN single point (30 atoms, 120 k-points): 45 s on 4 vCPUs (Intel Xeon Platinum 8375C)"}, {"method": "HSE06", "program": "our DFT code", "values": {"formation energy": -1.267}, "vCPU_hours": 0.68, "longest_run": "Our DFT code, r²SCAN single point with band energies (30 atoms, 36 k-points, bands at 56 k-points): 68 s on 4 vCPUs (Intel Xeon Platinum 8375C)", "notes_on_the_results": {"notes": ["Its formation energy is from fcc Sr (space group Fm-3m, ferromagnetic in the lowest state that our search found in HSE06, unlike the real metal; the moments lower it by about 5 meV per atom), Si (space group Fd-3m) and N₂ molecules."]}}, {"method": "HSE06", "program": "VASP 6.6.1", "values": {"formation energy": -1.274}}, {"method": "HSE06+D3", "program": "our DFT code", "values": {"formation energy": -1.417}, "vCPU_hours": 1.1, "longest_run": "Our DFT code, HSE06+D3 relaxation (30 atoms, 12 k-points, 6 steps): 2.1 min on 16 vCPUs (Intel Xeon)", "notes_on_the_results": {"notes": ["Its formation energy is from fcc Sr (space group Fm-3m, ferromagnetic in the lowest state that our search found in HSE06+D3, unlike the real metal; the moments lower it by about 5 meV per atom), Si (space group Fd-3m) and N₂ molecules."]}}, {"method": "HSEsol", "program": "our DFT code", "values": {"formation energy": -1.388}, "vCPU_hours": 3.3, "longest_run": "Our DFT code, HSEsol relaxation (30 atoms, 12 k-points, 7 steps): 9.6 min on 16 vCPUs (Intel Xeon)", "notes_on_the_results": {"notes": ["Its formation energy is from fcc Sr (space group Fm-3m, ferromagnetic in the lowest state that our search found in HSEsol, unlike the real metal), Si (space group Fd-3m) and N₂ molecules."]}}, {"method": "PBE0", "program": "our DFT code", "values": {"formation energy": -1.275}, "vCPU_hours": 0.67, "longest_run": "Our DFT code, PBE0 relaxation (30 atoms, 12 k-points, 5 steps): 51 s on 16 vCPUs (AMD EPYC)"}, {"method": "r²SCAN0", "program": "our DFT code", "values": {"formation energy": -1.434}, "vCPU_hours": 0.8, "longest_run": "Our DFT code, r²SCAN0 relaxation (30 atoms, 12 k-points, 6 steps): 67 s on 16 vCPUs (AMD EPYC)", "notes_on_the_results": {"notes": ["Its formation energy is from fcc Sr (space group Fm-3m, ferromagnetic in the lowest state that our search found in r²SCAN0, unlike the real metal), Si (space group Fd-3m) and N₂ molecules."]}}, {"method": "r²SCANh", "program": "our DFT code", "values": {"formation energy": -1.409}, "vCPU_hours": 0.59, "longest_run": "Our DFT code, r²SCAN single point (30 atoms, 120 k-points): 45 s on 4 vCPUs (Intel Xeon Platinum 8375C)", "notes_on_the_results": {"notes": ["Its formation energy is from fcc Sr (space group Fm-3m, ferromagnetic in the lowest state that our search found in r²SCANh, unlike the real metal; the moments lower it by about 15 meV per atom), Si (space group Fd-3m) and N₂ molecules."]}}]}, "without_a_value": [{"methods": ["r²SCAN-L in VASP"], "why": "It gave no result. The electrons did not reach self-consistency."}]}